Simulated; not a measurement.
{"material": "amorphous SiO₂/largely crystalline HfO₂ with an oxide layer of 50% Be and 50% Tm", "family": "dipole layers between amorphous silica and largely crystalline hafnia", "design": {"dopant": "Be", "codopant": "Tm", "share": 50}, "added_cations_1e14_per_cm2": {"Be": 3.63, "Tm": 3.63}, "method": "Learned potentials made this structure. NEP89 quenched the two films, and PET-MAD relaxed them, and then, with every mass set to 25 u, melted the middle of the stack at 5000 K, held it at 3200 K for 4.5 ps, cooled it to 1400 K in 9 ps and then to 100 K, and relaxed it. r²SCAN in our DFT code at 500 eV (PAW, Γ point, dipole correction) then relaxed it for up to 12 steps, towards 0.12 eV/Å. Atoms tagged 0 stayed where the potentials put them, and those tagged 2 moved as one body. The undoped stacks' and crystalline oxides' values were calculated beforehand in our DFT code, with the same PAW files. A threshold shift is the vacuum step of a blank, which is the same stack with a layer of HfO₂, less this stack's. The learned potential is poor for open 4f shells, so it melted Lu in place of Tm, and only the DFT relaxation tells the two apart. There Tm is trivalent, with its 4f electrons held in the core, so their levels are left out of the gap.", "check_against_measurements": "This method missed its check: for six elements, differences between mean shifts were 0.32 V off, where 0.25 was allowed and predicting no change gives 0.44. That supports a large change's direction, and not its size. The other quantities are unchecked. No measured shift was compared for Be. No measured shift was compared for Tm.", "limits": "There is no silicon channel, gate metal or fixed charge, and the layer was put at the interface by hand. The potentials have no explicit long-range electrostatics. PET-MAD's energies favour large dipoles more than r²SCAN's do, so it probably exaggerates differences between layers. The slab's free faces can set its gap. The melt's height is fixed by an assumed volume for each oxide, which the added thickness mostly repeats.", "note": "This is one small glass. Its step scatters from glass to glass by 0.6 to 1.2 V, depending on the layer, so only the mean of many is a prediction. A state's shares are as our DFT code divides it among the atoms, and another division would give other shares.", "caution": "Some of these results are doubtful; see the notes after them.", "zero_of_the_shifts": "The blank only adds HfO₂ to HfO₂, which should shift nothing, yet its vacuum step lies 0.26 ± 0.05 V from that of the stack with no layer, for an unknown cause. So the zero of these shifts is unsure by about that much, and those from the blank were mostly more negative than the measured ones. This layer's mean shift is negative from the blank and positive from the stack with no layer, so the calculation doesn't show which way it moves a threshold.", "threshold_shift_of_all_cells_V": {"mean": -0.06, "standard_error": 0.083, "cells": 127, "mean_from_the_stack_with_no_layer": 0.203}, "r2SCAN": {"vacuum_step_hafnia_less_silica_eV": -0.279, "slab_gap_eV": 3.891, "highest_filled_state_shares": {"O": 0.95, "Si": 0.0, "Hf": 0.05, "Be": 0.0, "Tm": 0.0}, "lowest_empty_state_shares": {"O": 0.57, "Si": 0.39, "Hf": 0.01, "Be": 0.02, "Tm": 0.02}, "threshold_shift_V": -0.469, "largest_force_left_eV_per_angstrom": 0.057, "dopants": {"Be": {"effective_coordination_number": 2.96, "oxygen_bond_angstrom": 1.539, "share_of_its_oxygens_on_Si": 0.67, "share_of_its_oxygens_on_Hf": 0.42}, "Tm": {"effective_coordination_number": 5.59, "oxygen_bond_angstrom": 2.255, "share_of_its_oxygens_on_Si": 0.33, "share_of_its_oxygens_on_Hf": 0.76}}, "Si_O_Si_bridges": 41, "oxygens_on_one_Si": 13, "O_O_bonds": 0}, "structure_from_the_learned_potentials": {"cell_angstrom": [10.5, 10.5, 28.0], "elements": "O Si Si O Si Si O O O O O O O O Si Si O Si O O Si O Si O O O O O O O O O Si Si Si Si O Si O O O O O O O O O Si Si Si O O Si O Si Si Si O O Si O Si O O O O O O O O Si O O O O Hf O Hf Hf O O Hf O O Hf O O O O O O O O O Hf O O O O Hf Hf O Hf Hf Hf O O Hf O Hf O O Hf Hf Hf O Hf O Hf Hf O Hf O O O O O O O O O O O O Hf O O Hf O O Hf Hf O O Be Tm O Be O O Be O O Be O Tm O O Tm O O Tm", "tags": "001111010100100111101010100001111000001110011111100001000101111000001001212112212111211222221112121212211222212222211212111111122121111222211212111111111111111111", "positions_angstrom": [[3.792, 8.636, 7.533], [7.759, 6.128, 5.8], [10.008, 1.09, 9.244], [5.195, 6.779, 12.413], [0.018, 8.731, 8.804], [1.439, 8.334, 11.562], [2.529, 9.743, 5.604], [4.349, 3.72, 11.728], [0.84, 8.974, 7.407], [9.634, 7.408, 8.754], [9.82, 1.981, 7.935], [0.315, 0.647, 5.915], [0.998, 8.801, 10.062], [5.934, 2.507, 5.509], [5.158, 8.145, 8.274], [4.71, 0.102, 10.963], [7.257, 2.639, 15.114], [3.198, 1.107, 8.944], [4.092, 1.21, 11.955], [5.305, 6.587, 7.892], [1.619, 10.025, 14.127], [7.894, 6.068, 7.411], [5.405, 4.158, 10.599], [7.062, 10.428, 5.464], [6.105, 2.962, 9.713], [6.581, 5.103, 5.352], [7.075, 1.338, 7.662], [5.059, 8.904, 5.226], [7.426, 7.683, 5.391], [5.139, 8.138, 9.914], [2.962, 7.787, 11.408], [3.502, 10.315, 9.9], [8.264, 4.852, 11.261], [0.003, 4.905, 5.939], [1.467, 10.311, 6.688], [2.9, 5.617, 5.733], [6.392, 8.9, 7.532], [5.436, 4.038, 5.817], [10.133, 6.326, 14.435], [4.35, 5.047, 9.715], [6.088, 0.463, 10.154], [0.161, 3.307, 5.786], [8.515, 2.015, 5.613], [6.665, 5.0, 11.075], [1.39, 9.654, 12.542], [0.85, 0.94, 14.508], [2.86, 2.337, 9.941], [5.939, 3.166, 14.193], [6.052, 1.568, 8.914], [7.073, 1.446, 6.043], [10.377, 5.223, 7.538], [4.625, 1.343, 8.241], [3.629, 8.592, 5.897], [8.901, 5.109, 9.772], [6.535, 8.962, 5.892], [9.963, 1.967, 6.315], [4.356, 5.309, 8.157], [1.966, 2.873, 12.431], [9.2, 5.596, 5.218], [3.226, 2.567, 11.56], [10.471, 1.576, 10.612], [4.562, 7.823, 11.44], [9.567, 10.088, 8.932], [1.372, 5.433, 5.265], [4.016, 4.548, 5.146], [2.956, 5.472, 7.358], [5.168, 4.098, 7.432], [2.117, 0.875, 7.762], [4.922, 9.391, 12.071], [3.246, 7.139, 5.325], [9.157, 5.873, 8.39], [6.368, 2.49, 12.788], [4.275, 7.448, 22.854], [0.006, 3.558, 14.793], [0.778, 10.262, 22.809], [7.668, 2.326, 17.251], [7.909, 6.897, 15.813], [0.777, 3.642, 21.319], [4.278, 8.894, 21.332], [6.067, 8.973, 17.109], [6.029, 5.057, 20.838], [6.196, 4.91, 18.691], [5.563, 6.627, 17.938], [8.64, 1.184, 12.965], [4.276, 3.642, 21.322], [1.834, 3.772, 16.887], [4.327, 4.016, 19.041], [6.029, 10.307, 20.848], [0.776, 5.008, 22.794], [7.775, 10.262, 22.809], [7.779, 5.009, 22.794], [2.527, 5.056, 20.838], [7.751, 3.584, 19.203], [10.215, 5.819, 17.074], [9.676, 8.082, 15.394], [7.774, 2.204, 22.85], [7.949, 6.129, 18.871], [7.774, 7.449, 22.853], [0.386, 0.926, 18.011], [6.026, 6.304, 22.424], [7.478, 7.617, 17.627], [4.275, 2.202, 22.852], [0.777, 8.896, 21.335], [6.063, 10.253, 18.697], [0.642, 2.111, 16.349], [2.528, 2.528, 21.037], [9.527, 7.781, 21.043], [7.777, 8.895, 21.333], [9.526, 10.308, 20.853], [9.48, 4.75, 18.617], [6.026, 7.781, 21.041], [2.526, 10.308, 20.85], [9.526, 6.303, 22.424], [9.525, 1.061, 22.433], [2.526, 6.304, 22.424], [4.297, 9.4, 19.24], [2.534, 4.746, 18.516], [0.777, 2.204, 22.849], [9.531, 10.154, 18.686], [6.026, 1.057, 22.431], [3.461, 9.481, 16.767], [7.749, 0.431, 14.532], [9.225, 8.737, 17.24], [5.733, 0.006, 14.507], [2.547, 1.357, 16.795], [6.973, 4.313, 16.941], [9.508, 3.196, 17.276], [9.526, 2.529, 21.039], [4.281, 10.26, 22.806], [8.772, 0.923, 16.172], [4.278, 5.008, 22.795], [6.144, 4.814, 14.168], [0.785, 4.082, 19.26], [8.611, 9.189, 14.27], [4.26, 7.666, 16.745], [9.528, 5.056, 20.837], [6.025, 2.529, 21.038], [7.775, 3.643, 21.32], [2.527, 7.782, 21.042], [5.648, 1.26, 17.336], [4.222, 0.864, 15.887], [2.527, 1.059, 22.432], [7.668, 8.972, 19.234], [0.777, 7.448, 22.853], [9.986, 6.478, 12.882], [1.124, 5.319, 15.64], [3.246, 10.28, 14.236], [4.624, 10.059, 13.551], [4.591, 2.59, 14.869], [4.557, 6.954, 14.993], [7.787, 2.308, 12.354], [7.848, 0.923, 18.72], [2.723, 6.335, 17.333], [5.278, 6.186, 13.85], [8.697, 5.809, 12.466], [2.353, 10.26, 18.495], [1.037, 8.839, 15.066], [8.723, 3.371, 11.757], [8.222, 4.944, 15.108], [0.51, 7.177, 12.084], [0.722, 9.105, 19.226], [0.034, 2.308, 12.865]]}, "structure_after_r2SCAN": {"cell_angstrom": [10.5, 10.5, 28.0], "elements": "O Si Si O Si Si O O O O O O O O Si Si O Si O O Si O Si O O O O O O O O O Si Si Si Si O Si O O O O O O O O O Si Si Si O O Si O Si Si Si O O Si O Si O O O O O O O O Si O O O O Hf O Hf Hf O O Hf O O Hf O O O O O O O O O Hf O O O O Hf Hf O Hf Hf Hf O O Hf O Hf O O Hf Hf Hf O Hf O Hf Hf O Hf O O O O O O O O O O O O Hf O O Hf O O Hf Hf O O Be Tm O Be O O Be O O Be O Tm O O Tm O O Tm", "tags": "001111010100100111101010100001111000001110011111100001000101111000001001212112212111211222221112121212211222212222211212111111122121111222211212111111111111111111", "positions_angstrom": [[3.792, 8.636, 7.533], [7.759, 6.128, 5.8], [10.068, 1.074, 9.224], [5.269, 6.709, 12.369], [0.022, 8.713, 8.791], [1.46, 8.166, 11.437], [2.529, 9.743, 5.604], [4.408, 3.678, 11.729], [0.84, 8.974, 7.407], [9.61, 7.412, 8.745], [9.82, 1.981, 7.935], [0.315, 0.647, 5.915], [1.083, 8.754, 9.97], [5.934, 2.507, 5.509], [5.158, 8.145, 8.274], [4.684, 0.062, 10.944], [7.367, 2.37, 14.917], [3.199, 1.104, 8.943], [4.051, 1.167, 11.918], [5.305, 6.587, 7.892], [1.636, 9.872, 14.01], [7.894, 6.068, 7.411], [5.436, 4.136, 10.583], [7.062, 10.428, 5.464], [6.123, 2.95, 9.68], [6.581, 5.103, 5.352], [7.075, 1.338, 7.662], [5.059, 8.904, 5.226], [7.426, 7.683, 5.391], [5.167, 8.111, 9.895], [2.992, 7.622, 11.344], [3.49, 10.289, 9.864], [8.3, 4.657, 11.189], [0.003, 4.905, 5.939], [1.467, 10.311, 6.688], [2.9, 5.617, 5.733], [6.392, 8.9, 7.532], [5.436, 4.038, 5.817], [10.414, 6.251, 14.241], [4.375, 5.037, 9.717], [6.071, 0.427, 10.141], [0.161, 3.307, 5.786], [8.515, 2.015, 5.613], [6.716, 4.953, 11.06], [1.381, 9.442, 12.455], [0.919, 0.824, 14.333], [2.9, 2.36, 9.915], [6.035, 2.948, 14.056], [6.052, 1.544, 8.915], [7.073, 1.446, 6.043], [10.377, 5.223, 7.538], [4.625, 1.343, 8.241], [3.629, 8.592, 5.897], [8.924, 5.079, 9.743], [6.535, 8.962, 5.892], [9.963, 1.967, 6.315], [4.356, 5.309, 8.157], [1.998, 2.884, 12.407], [9.2, 5.596, 5.218], [3.252, 2.555, 11.537], [10.701, 1.517, 10.535], [4.591, 7.729, 11.401], [9.59, 10.081, 8.94], [1.372, 5.433, 5.265], [4.016, 4.548, 5.146], [2.956, 5.472, 7.358], [5.168, 4.098, 7.432], [2.117, 0.875, 7.762], [4.884, 9.313, 12.009], [3.246, 7.139, 5.325], [9.157, 5.873, 8.39], [6.412, 2.219, 12.65], [4.367, 7.024, 22.62], [0.003, 3.411, 14.632], [0.87, 9.838, 22.575], [7.741, 1.918, 17.049], [8.022, 6.624, 15.518], [0.869, 3.219, 21.085], [4.37, 8.47, 21.098], [6.193, 8.577, 16.898], [6.122, 4.634, 20.604], [6.278, 4.536, 18.476], [5.664, 6.24, 17.72], [8.726, 0.983, 12.733], [4.369, 3.218, 21.087], [1.944, 3.506, 16.666], [4.409, 3.637, 18.812], [6.121, 9.884, 20.614], [0.868, 4.584, 22.56], [7.867, 9.838, 22.575], [7.871, 4.585, 22.56], [2.62, 4.632, 20.604], [7.82, 3.164, 18.984], [10.115, 5.346, 16.79], [9.655, 7.93, 15.086], [7.867, 1.78, 22.616], [8.024, 5.738, 18.688], [7.867, 7.025, 22.619], [0.454, 0.496, 17.707], [6.118, 5.88, 22.19], [7.604, 7.2, 17.389], [4.367, 1.778, 22.618], [0.869, 8.472, 21.1], [6.173, 9.838, 18.482], [0.784, 1.852, 16.211], [2.62, 2.104, 20.803], [9.619, 7.357, 20.809], [7.869, 8.471, 21.099], [9.618, 9.884, 20.619], [9.521, 4.324, 18.403], [6.118, 7.357, 20.807], [2.618, 9.885, 20.616], [9.618, 5.879, 22.19], [9.617, 0.637, 22.199], [2.619, 5.88, 22.19], [4.401, 8.904, 18.988], [2.632, 4.414, 18.345], [0.869, 1.78, 22.615], [9.623, 9.741, 18.457], [6.118, 0.633, 22.197], [3.605, 9.23, 16.568], [7.746, 0.18, 14.242], [9.321, 8.35, 17.008], [5.753, -0.256, 14.394], [2.66, 1.109, 16.724], [7.175, 3.983, 16.763], [9.607, 2.73, 17.102], [9.618, 2.105, 20.805], [4.373, 9.836, 22.572], [8.684, 0.46, 15.934], [4.37, 4.584, 22.561], [6.232, 4.583, 14.013], [0.872, 3.701, 19.015], [8.584, 8.942, 13.881], [4.346, 7.384, 16.653], [9.62, 4.632, 20.603], [6.117, 2.105, 20.804], [7.868, 3.219, 21.086], [2.62, 7.358, 20.808], [5.736, 0.923, 17.209], [4.309, 0.644, 15.769], [2.619, 0.635, 22.198], [7.773, 8.554, 19.0], [0.869, 7.024, 22.619], [10.134, 6.233, 12.723], [1.241, 5.122, 15.497], [3.254, 10.112, 14.116], [4.622, 9.803, 13.507], [4.7, 2.382, 14.773], [4.598, 6.653, 14.91], [7.809, 2.05, 12.131], [7.955, 0.51, 18.507], [2.751, 6.049, 17.211], [5.386, 5.966, 13.762], [8.881, 5.397, 12.49], [2.438, 9.914, 18.298], [1.017, 8.772, 15.0], [8.678, 3.106, 11.444], [8.468, 4.614, 14.994], [0.476, 6.981, 11.766], [0.82, 8.713, 18.996], [0.058, 2.208, 12.742]]}, "notes_on_the_results": {"known_limit": "Where our DFT code holds a lanthanide's 4f shell in the core, it uses pslibrary's PAW files with an added f projector. That projector was set by agreement with VASP, so a repeat in VASP isn't wholly independent. "}, "run_times": ["melt and quench of 2 cells with the learned potential PET-MAD, 64 runs (162 atoms): 2,083 to 5,245 s each on 4 vCPUs (AMD EPYC, Intel Xeon).", "r²SCAN relaxation in our DFT code, 128 runs (162 atoms): 116 to 1,040 s each on 16 vCPUs (AMD EPYC, Intel Xeon).", "HSE06 single point in our DFT code, 4 runs (162 atoms): 441 to 1,067 s each on 16 vCPUs (AMD EPYC, Intel Xeon)."]}